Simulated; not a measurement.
{"formula": "La4Bi2O", "space_group": "I4/mmm", "property": "surface energy and work function", "of": {"face": "(1 0 1)", "termination": "half a plane of LaO, with La at 0.82 Å beneath it as cut"}, "method": {"name": "r²SCAN+rVV10 on a slab", "program": "dft"}, "notes": ["The cut leaves half of one plane on each side, and a face that ends in a whole plane can have very different values.", "The slab is bare and stoichiometric. A learned potential (PET-OMat) chose its cut and starting positions, from which r²SCAN+rVV10 relaxed it.", "The values leave out spin–orbit coupling."], "caution": "Some of these results are doubtful; see the notes after them.", "values": {"surface_energy_J_per_m2": null, "work_function_eV": null}, "structure": {"cell": {"a": 4.799, "c": 18.054}, "sites": [["La", "4c", 0, 0.5, 0], ["La", "4e", 0, 0, 0.1762], ["Bi", "4e", 0, 0, 0.3607], ["O", "2a", 0, 0, 0]], "relaxed_in": "r²SCAN+rVV10", "starting_structure": "a calculated one from the Alexandria database", "slab": {"atoms": 42, "thickness_A": 13.9, "surface_cell": {"a": 4.8, "b": 18.68, "gamma": 90.0}}}, "ground_state": {"method": "r²SCAN+rVV10", "program": "dft", "energy_above_hull_meV_per_atom": 81, "magnetic_order": "none"}, "notes_on_the_results": {"notes": ["More than 3.5 Å below the face, neighbouring atoms move 0.9 Å against each other as the slab relaxes, so it may no longer be a piece of this crystal. So its figures are unreliable, and none is given as a value.", "The cut breaks 13.4 La–Bi (3.46 to 3.48 Å), 13.4 La–La (3.39 to 3.98 Å) and 4.5 La–O (2.40 to 3.18 Å) bonds per nm², for the two new faces together."], "on_the_method": {"known_error": "None applies, since it gives no value."}}, "run_times": {"this_property": ["The learned potential PET-OMat, first guess at the structure, which DFT may not use (7 atoms): 8 s on 4 vCPUs (AMD EPYC).", "The learned potential PET-OMat, screening and relaxations of candidate slabs, 3 runs (at most 112 atoms): from 42 s (1 face) to 4.1 min (14 faces) on 16 vCPUs, summing to 5.8 min.", "r²SCAN+rVV10 relaxation in a fixed cell (14 atoms, 64 k-points, cell with vacuum, 5 steps): 30 s on 4 vCPUs (AMD EPYC 9R45).", "r²SCAN+rVV10 relaxation in a fixed cell, 5 runs (cell with vacuum): from 2.5 min (28 atoms, 32 k-points, 8 steps) to 14 min (56 atoms, 16 k-points, 19 steps) on 16 vCPUs, summing to 28 min.", "r²SCAN+rVV10 single point, 5 runs: from 69 s (14 atoms, 144 k-points, cell with vacuum) to 2.7 min (7 atoms, 1,008 k-points) on 4 vCPUs (Intel Xeon), summing to 9.8 min.", "r²SCAN+rVV10 single point, 6 runs: from 32 s (7 atoms, 1,080 k-points) to 2.8 min (56 atoms, 36 k-points, cell with vacuum) on 16 vCPUs (AMD EPYC), summing to 11 min.", "Together these used 12 vCPU-hours.", "These runs were for 6 cuts of its faces together."]}}